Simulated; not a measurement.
{"material": "amorphous SiO₂/largely crystalline HfO₂ with an oxide layer of 75% Rb and 25% Mg", "family": "dipole layers between amorphous silica and largely crystalline hafnia", "design": {"dopant": "Rb", "codopant": "Mg", "share": 25}, "added_cations_1e14_per_cm2": {"Mg": 1.81, "Rb": 5.44}, "method": "Learned potentials made this structure. NEP89 quenched the two films, and PET-MAD relaxed them, and then, with every mass set to 25 u, melted the middle of the stack at 5000 K, held it at 3200 K for 4.5 ps, cooled it to 1400 K in 9 ps and then to 100 K, and relaxed it. r²SCAN at 500 eV (PAW, Γ point, dipole correction) then relaxed it for up to 12 steps, towards 0.12 eV/Å. Atoms tagged 0 stayed where the potentials put them, and those tagged 2 moved as one body. The undoped stacks' and crystalline oxides' values were calculated beforehand in the DFT code, with the same PAW files. A threshold shift is the vacuum step of a blank, which is the same stack with a layer of HfO₂, less this stack's.", "check_against_measurements": "This method missed its check: for six elements, differences between mean shifts were 0.32 V off, where 0.25 was allowed and predicting no change gives 0.44. That supports a large change's direction, and not its size. The other quantities are unchecked. No measured shift was compared for Rb.", "limits": "There is no silicon channel, gate metal or fixed charge, and the layer was put at the interface by hand. The potentials have no explicit long-range electrostatics. PET-MAD's energies favour large dipoles more than r²SCAN's do, so it probably exaggerates differences between layers. The slab's free faces can set its gap. The melt's height is fixed by an assumed volume for each oxide, which the added thickness mostly repeats.", "note": "This is one small glass. Its step scatters from glass to glass by 0.6 to 1.2 V, depending on the layer, so only the mean of many is a prediction. A state's shares are as the DFT code divides it among the atoms, and another division would give other shares.", "zero_of_the_shifts": "The blank only adds HfO₂ to HfO₂, which should shift nothing, yet its vacuum step lies 0.26 ± 0.05 V from that of the stack with no layer, for an unknown cause. So the zero of these shifts is unsure by about that much, and those from the blank were mostly more negative than the measured ones.", "threshold_shift_of_all_cells_V": {"mean": -1.719, "standard_error": 0.12, "cells": 122, "mean_from_the_stack_with_no_layer": -1.463}, "r2SCAN": {"vacuum_step_hafnia_less_silica_eV": 0.44, "slab_gap_eV": 3.327, "highest_filled_state_shares": {"Si": 0.0, "O": 0.93, "Hf": 0.04, "Rb": 0.02, "Mg": 0.0}, "lowest_empty_state_shares": {"Si": 0.25, "O": 0.64, "Hf": 0.01, "Rb": 0.09, "Mg": 0.01}, "threshold_shift_V": -1.833, "largest_force_left_eV_per_angstrom": 0.11, "dopants": {"Mg": {"effective_coordination_number": 3.98, "oxygen_bond_angstrom": 1.943, "share_of_its_oxygens_on_Si": 0.5, "share_of_its_oxygens_on_Hf": 0.5}, "Rb": {"effective_coordination_number": 4.88, "oxygen_bond_angstrom": 2.89, "share_of_its_oxygens_on_Si": 0.5, "share_of_its_oxygens_on_Hf": 0.5}}, "Si_O_Si_bridges": 46, "oxygens_on_one_Si": 4, "O_O_bonds": 0}, "structure_from_the_learned_potentials": {"cell_angstrom": [10.5, 10.5, 29.0], "elements": "Si O O O O O O O O O Si Si O Si O O O O O Si O O Si Si Si O O Si O O O O O Si Si Si Si O O O Si O Si O O Si O Si O O O O O O O Si Si O O Si O Si Si O O Si O O O O O Si Hf Hf O Hf Hf O O O Hf O Hf O O O O O O O O O O O Hf Hf O O O O O O O O O O O Hf O O O Hf O Hf Hf O Hf O O Hf O Hf Hf O O Hf O O Hf O O Hf Hf O Hf O O O Hf O Hf O O Hf Rb Rb O O Rb Mg Mg O Rb O Rb Rb O", "tags": "0100100000001111101000011001101000111101010101101010101100100110000111101112121222122222222111221122211212211212121112121222111221112121111212211111111111111", "positions_angstrom": [[1.001, 0.464, 6.239], [0.912, 9.11, 9.809], [0.733, 9.462, 5.612], [10.414, 1.648, 5.898], [3.03, 8.841, 12.261], [9.079, 9.995, 8.576], [3.467, 5.588, 7.451], [7.79, 6.24, 5.251], [2.524, 7.428, 5.626], [0.857, 7.606, 7.564], [3.625, 1.691, 6.703], [9.263, 5.832, 5.834], [9.26, 1.579, 12.358], [4.484, 9.21, 11.67], [6.669, 2.048, 12.434], [8.306, 4.069, 12.09], [7.97, 6.564, 11.477], [1.061, 4.887, 7.801], [0.821, 10.422, 12.572], [0.24, 6.236, 8.194], [2.949, 3.075, 7.189], [9.174, 3.035, 7.93], [0.988, 7.881, 5.961], [8.885, 5.21, 11.025], [1.708, 5.048, 10.894], [4.939, 6.402, 5.303], [7.831, 2.153, 5.873], [0.292, 1.239, 11.763], [10.101, 6.862, 9.625], [4.55, 7.909, 7.383], [4.919, 1.614, 10.427], [6.599, 3.22, 7.93], [0.977, 0.293, 7.845], [2.572, 4.368, 8.064], [8.068, 2.477, 11.747], [0.094, 10.315, 9.094], [0.762, 7.667, 10.485], [7.52, 8.995, 10.434], [10.41, 6.859, 5.241], [1.954, 6.578, 10.233], [3.802, 6.824, 6.418], [7.86, 2.334, 10.144], [9.294, 2.764, 6.307], [8.141, 4.816, 9.617], [5.089, 1.95, 6.035], [6.831, 7.612, 10.927], [2.534, 4.174, 9.685], [7.906, 3.385, 8.908], [1.274, 2.43, 11.898], [3.947, 0.714, 7.936], [5.03, 10.486, 12.517], [9.305, 6.053, 7.458], [10.482, 0.953, 10.199], [6.349, 5.993, 7.413], [2.527, 4.946, 12.225], [5.13, 1.563, 12.093], [7.565, 9.588, 8.907], [6.233, 4.165, 5.476], [0.581, 7.879, 12.083], [6.339, 5.727, 5.806], [6.504, 0.295, 8.681], [4.943, 0.468, 9.233], [1.496, 8.985, 12.933], [2.498, 0.951, 5.791], [7.126, 8.416, 7.888], [6.422, 2.822, 6.344], [9.533, 4.225, 5.581], [0.019, 4.923, 11.071], [5.915, 7.007, 9.707], [4.198, 2.495, 12.956], [4.505, 9.603, 10.071], [5.906, 7.376, 8.118], [1.754, 3.099, 19.558], [8.948, 2.894, 19.53], [1.407, 9.276, 17.766], [8.88, 7.06, 23.33], [5.226, 8.412, 19.532], [1.876, 8.314, 21.746], [3.58, 9.488, 20.13], [1.88, 0.34, 21.94], [3.629, 9.726, 22.229], [5.379, 8.314, 21.748], [7.148, 5.47, 18.338], [0.132, 5.91, 23.754], [3.629, 3.103, 23.701], [8.879, 5.588, 21.944], [0.129, 8.35, 23.702], [5.378, 3.064, 21.744], [7.125, 3.102, 23.7], [7.128, 8.352, 23.705], [3.63, 0.663, 23.754], [3.679, 4.197, 16.533], [3.624, 3.822, 19.991], [0.17, 9.631, 20.114], [3.629, 4.475, 22.229], [0.129, 9.725, 22.232], [5.104, 1.298, 18.534], [9.453, 1.823, 17.841], [0.13, 3.102, 23.699], [7.128, 0.663, 23.759], [1.88, 3.065, 21.744], [8.905, 9.79, 18.127], [0.076, 4.369, 20.065], [3.63, 5.912, 23.757], [3.368, 7.235, 18.737], [8.878, 8.314, 21.748], [5.381, 0.339, 21.94], [0.242, 0.508, 18.524], [7.329, 1.73, 19.573], [5.378, 5.589, 21.941], [3.142, 6.654, 16.079], [7.129, 9.725, 22.234], [0.119, 1.803, 20.092], [1.881, 7.06, 23.328], [5.509, 2.864, 19.587], [8.849, 4.37, 17.972], [8.975, 8.478, 19.606], [8.878, 0.338, 21.945], [5.734, 6.524, 19.269], [5.38, 1.81, 23.328], [8.578, 6.948, 18.374], [8.879, 1.81, 23.329], [5.379, 7.06, 23.33], [7.128, 5.913, 23.754], [5.692, 4.077, 18.027], [6.881, 0.342, 17.993], [6.925, 0.863, 16.189], [0.13, 0.663, 23.755], [1.88, 1.812, 23.328], [0.307, 7.16, 19.613], [1.919, 1.592, 18.308], [1.947, 8.396, 19.52], [7.128, 4.476, 22.229], [1.399, 4.369, 17.925], [0.13, 4.476, 22.229], [7.105, 9.25, 20.088], [7.236, 4.283, 20.098], [6.139, 6.179, 16.642], [10.365, 5.678, 18.364], [1.882, 5.59, 21.938], [1.923, 4.907, 16.033], [3.625, 8.353, 23.7], [8.878, 3.064, 21.746], [4.395, 5.805, 17.501], [5.156, 8.539, 15.147], [6.041, 3.386, 15.229], [1.447, 3.562, 14.774], [0.462, 6.414, 16.562], [5.028, 4.654, 11.002], [2.4, 3.252, 13.135], [1.708, 7.992, 16.256], [5.732, 9.165, 17.798], [8.846, 8.276, 15.749], [5.619, 8.017, 11.985], [9.465, 2.261, 15.206], [3.56, 1.271, 16.303], [1.491, 8.752, 14.497]]}, "structure_after_r2SCAN": {"cell_angstrom": [10.5, 10.5, 29.0], "elements": "Si O O O O O O O O O Si Si O Si O O O O O Si O O Si Si Si O O Si O O O O O Si Si Si Si O O O Si O Si O O Si O Si O O O O O O O Si Si O O Si O Si Si O O Si O O O O O Si Hf Hf O Hf Hf O O O Hf O Hf O O O O O O O O O O O Hf Hf O O O O O O O O O O O Hf O O O Hf O Hf Hf O Hf O O Hf O Hf Hf O O Hf O O Hf O O Hf Hf O Hf O O O Hf O Hf O O Hf Rb Rb O O Rb Mg Mg O Rb O Rb Rb O", "tags": "0100100000001111101000011001101000111101010101101010101100100110000111101112121222122222222111221122211212211212121112121222111221112121111212211111111111111", "positions_angstrom": [[1.001, 0.464, 6.239], [0.906, 9.093, 9.787], [0.733, 9.462, 5.612], [10.414, 1.648, 5.898], [3.032, 8.789, 12.13], [9.079, 9.995, 8.576], [3.467, 5.588, 7.451], [7.79, 6.24, 5.251], [2.524, 7.428, 5.626], [0.857, 7.606, 7.564], [3.625, 1.691, 6.703], [9.263, 5.832, 5.834], [9.327, 1.575, 12.327], [4.501, 9.187, 11.635], [6.735, 1.937, 12.385], [8.304, 4.039, 12.075], [7.974, 6.546, 11.474], [1.061, 4.887, 7.801], [0.911, 10.44, 12.52], [0.24, 6.236, 8.194], [2.949, 3.075, 7.189], [9.174, 3.035, 7.93], [0.988, 7.881, 5.961], [8.882, 5.189, 11.024], [1.709, 5.028, 10.888], [4.939, 6.402, 5.303], [7.831, 2.153, 5.873], [0.358, 1.256, 11.738], [10.094, 6.861, 9.616], [4.55, 7.909, 7.383], [4.932, 1.606, 10.397], [6.599, 3.22, 7.93], [0.977, 0.293, 7.845], [2.572, 4.368, 8.064], [8.114, 2.439, 11.727], [0.097, 10.309, 9.094], [0.76, 7.657, 10.479], [7.535, 8.984, 10.428], [10.41, 6.859, 5.241], [1.936, 6.556, 10.206], [3.802, 6.824, 6.418], [7.9, 2.318, 10.122], [9.294, 2.764, 6.307], [8.136, 4.815, 9.612], [5.089, 1.95, 6.035], [6.846, 7.602, 10.917], [2.544, 4.162, 9.678], [7.906, 3.385, 8.908], [1.315, 2.474, 11.867], [3.947, 0.714, 7.936], [5.006, 10.473, 12.487], [9.305, 6.053, 7.458], [10.532, 0.967, 10.177], [6.349, 5.993, 7.413], [2.548, 4.96, 12.206], [5.177, 1.54, 12.051], [7.565, 9.588, 8.907], [6.233, 4.165, 5.476], [0.58, 7.893, 12.068], [6.339, 5.727, 5.806], [6.504, 0.295, 8.681], [4.948, 0.457, 9.222], [1.551, 8.985, 12.881], [2.498, 0.951, 5.791], [7.126, 8.416, 7.888], [6.422, 2.822, 6.344], [9.533, 4.225, 5.581], [0.014, 4.912, 11.059], [5.928, 6.996, 9.7], [4.292, 2.528, 12.889], [4.543, 9.578, 10.036], [5.906, 7.376, 8.118], [2.363, 3.117, 19.413], [9.537, 2.887, 19.396], [2.044, 9.318, 17.63], [9.502, 7.051, 23.181], [5.854, 8.404, 19.402], [2.499, 8.305, 21.596], [4.211, 9.492, 19.975], [2.502, 0.33, 21.791], [4.251, 9.717, 22.08], [6.001, 8.305, 21.598], [7.736, 5.444, 18.167], [0.754, 5.901, 23.604], [4.251, 3.094, 23.551], [9.502, 5.578, 21.795], [0.751, 8.341, 23.553], [6.0, 3.054, 21.595], [7.747, 3.093, 23.551], [7.751, 8.343, 23.556], [4.253, 0.654, 23.605], [4.274, 4.273, 16.249], [4.238, 3.804, 19.842], [0.79, 9.644, 19.961], [4.252, 4.466, 22.08], [0.751, 9.716, 22.083], [5.721, 1.31, 18.37], [9.977, 1.777, 17.721], [0.752, 3.093, 23.549], [7.75, 0.654, 23.61], [2.502, 3.056, 21.595], [9.521, 9.75, 17.966], [0.673, 4.368, 19.911], [4.252, 5.903, 23.607], [3.959, 7.231, 18.593], [9.5, 8.305, 21.598], [6.003, 0.33, 21.791], [0.844, 0.521, 18.378], [7.92, 1.729, 19.454], [6.0, 5.58, 21.792], [3.698, 6.746, 15.923], [7.751, 9.716, 22.085], [0.724, 1.81, 19.935], [2.503, 7.05, 23.178], [6.106, 2.873, 19.437], [9.451, 4.352, 17.807], [9.601, 8.479, 19.471], [9.5, 0.329, 21.796], [6.31, 6.518, 19.06], [6.002, 1.801, 23.178], [9.161, 6.911, 18.309], [9.501, 1.801, 23.18], [6.001, 7.051, 23.181], [7.75, 5.904, 23.605], [6.252, 4.082, 17.854], [7.506, 0.349, 17.862], [7.492, 0.826, 16.034], [0.752, 0.654, 23.605], [2.502, 1.803, 23.178], [0.928, 7.181, 19.452], [2.488, 1.653, 18.115], [2.578, 8.412, 19.381], [7.75, 4.467, 22.08], [2.078, 4.464, 17.831], [0.752, 4.466, 22.079], [7.724, 9.254, 19.936], [7.836, 4.286, 19.926], [6.754, 6.19, 16.443], [10.95, 5.682, 18.258], [2.504, 5.581, 21.788], [2.467, 4.948, 15.921], [4.247, 8.344, 23.55], [9.5, 3.055, 21.596], [4.987, 5.85, 17.306], [5.771, 8.635, 15.083], [6.559, 3.37, 15.122], [1.784, 3.562, 14.806], [1.006, 6.417, 16.443], [5.048, 4.703, 11.115], [2.505, 3.24, 13.097], [2.193, 8.012, 16.142], [6.366, 9.166, 17.665], [9.274, 8.162, 15.689], [5.644, 8.012, 11.97], [9.875, 2.317, 15.18], [4.146, 1.248, 16.197], [1.623, 8.761, 14.433]]}, "run_times": ["melt and quench of 2 cells with the learned potential PET-MAD, 64 runs (157 atoms): 2,213 to 6,063 s each on 4 vCPUs (AMD EPYC, Intel Xeon).", "r²SCAN relaxation, 122 runs (157 atoms): 121 to 1,077 s each on 16 vCPUs (AMD EPYC, Intel Xeon).", "HSE06 single point, 4 runs (157 atoms): 434 to 821 s each on 16 vCPUs (AMD EPYC, Intel Xeon)."]}